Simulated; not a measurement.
{"formula": "CaNi2Ge2", "space_group": "I4/mmm", "property": "phonon-limited electrical resistivity", "method": {"name": "Harmonic phonons and their coupling to the electrons by linear response in r²SCAN, without spin–orbit coupling, and then the Boltzmann equation, whose result our own script scales to the converged plasma energy", "program": "dft", "known_error": "In our tests it gave 0.35 to 1.6 times the measured resistivities of 37 compounds, and typically 0.85 times."}, "notes": ["The mesh of phonons stands for a supercell 11 Å wide. The electrons' smearing of 0.4 eV, with which the phonons were calculated, can hide a weak charge-density wave. For the sums over the Fermi surface, the phonons and their coupling were interpolated onto a much denser mesh.", "The resistivity that is given without an axis is the inverse of the conductivity's mean over directions, the mean free path is a mean too, and the plasma energy a root mean square.", "Spin fluctuations are left out, and if they are strong here they would add to the resistivity.", "In our tests on 20 superconductors, λ in r²SCAN was typically 1.5 times the value inferred from experiment."], "caution": "Some of these results are doubtful; see the notes after them.", "structure": {"cell": {"a": 4.044, "c": 9.999}, "sites": [["Ca", "2a", 0, 0, 0], ["Ni", "4d", 0, 0.5, 0.25], ["Ge", "4e", 0, 0, 0.3683]], "relaxed_in": "r²SCAN", "starting_structure": "a calculated one from the Materials Project"}, "values": {"resistivity_300K_microohm_cm": 18, "resistivity_by_axis_300K_microohm_cm": {"a": 19, "c": 16}, "resistivity_rise_300K_percent_per_K": 0.36, "resistivity_77K_microohm_cm": 3.2, "resistivity_of_8nm_wire_along_best_of_three_axes_300K_microohm_cm": 26, "current_weighted_mean_free_path_300K_nm": 6.1, "drude_lifetime_300K_fs": 9.5, "electronic_thermal_conductivity_by_wiedemann_franz_300K_W_per_m_K": 41, "plasma_energy_eV": 5.3, "plasma_energy_by_axis_eV": {"a": 5.4, "c": 5.3}, "root_mean_square_fermi_speed_1e6_m_per_s": 0.55, "states_of_both_spins_at_fermi_level_per_eV_per_atom": 0.58, "electron_phonon_coupling_lambda": 0.43, "transport_electron_phonon_coupling": 0.46, "phonon_energy_below_which_half_of_the_transport_coupling_lies_meV": 13, "phonon_energy_below_which_half_of_the_resistivity_at_77K_lies_meV": 10}, "ground_state": {"method": "r²SCAN", "program": "dft", "energy_above_hull_meV_per_atom": 0, "magnetic_order": "none"}, "notes_on_the_results": {"notes": ["In μΩ cm, the resistivity is 1207 times the transport coupling, λ_tr, over the square of the plasma energy in eV, times 0.97 for how fully 300 K excites the phonons, and times 0.95 for the rest: the current favours the states that scatter least, and the bands change within kT of the Fermi level. The rise with temperature and the value at 77 K are by Ziman's formula, which at 77 K lay 10 to 80% above the full Boltzmann equation in our tests.", "The wire is a square one along c, the best of three directions at right angles, whose walls scatter every electron diffusely. Wires in other directions may differ: in our two tests on cubic metals, they gave up to 7% more in NiAl, and about twice as much in ReO₃.", "The mean free path isn't scaled to the converged plasma energy, and its convergence with the mesh for the Fermi surface wasn't checked. With an eighth of the points on the mesh for the Fermi surface, the resistivity comes out within 1%, and the wire's differs by under 1%. The full mesh's density of states is within 3% of the converged one. The phonons' own mesh wasn't refined. At q = (0.5, 0, 0.5) in the reciprocal axes of the cell that is given, where a distortion would double the primitive cell, the phonons are merely interpolated, so an instability there could be missed."]}, "run_times": {"this_property": ["r²SCAN single point, 2 runs (5 atoms): 5 s (128 k-points) and 10 s (1,125 k-points) on 4 vCPUs (Intel Xeon).", "r²SCAN relaxation (5 atoms, 512 k-points, 5 steps): 13 s on 4 vCPUs (Intel Xeon).", "r²SCAN DFPT electron–phonon coupling with its ground state, Boltzmann resistivity and Eliashberg equations (5 atoms, 432 k-points, 16-point q-mesh, 8,192-point fine k- and q-mesh): 48 min on 16 vCPUs (Intel Xeon).", "Together these used 13 vCPU-hours."]}}